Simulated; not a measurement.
{"formula": "MgB4", "space_group": "Pnma", "property": "an error bar on a formation energy", "method": {"name": "BEEF-vdW's ensemble, starting from the crystal as relaxed in r²SCAN", "program": "VASP 6.6.1", "settings": {"compare": "elements"}, "run_in": "BEEF-vdW", "as_run": ["Energies in BEEF-vdW, by VASP. Each spread is one standard deviation over its ensemble of functionals, with the structures and densities held.", "The crystal was relaxed again in BEEF-vdW, and its volume grew by 0.9%."], "by_quantity": ["formation energy: BEEF-vdW, with its ensemble's spread"], "in_general": "The crystal, its elements and competing phases are relaxed in BEEF-vdW, which has an ensemble of variants (Wellendorff et al., 2012). All variants are GGAs with the same dispersion, so their spread misses shared errors. Of our 124 nonmagnetic compounds, 65% had a measured enthalpy within one spread. BEEF-vdW's formation enthalpies averaged 0.18 eV per atom too shallow for insulators, 0.12 for carbides, nitrides and borides, and about right for intermetallics. VASP gives the energies, their parts, forces and stresses, and ASE makes the ensemble's members from the parts. Our own scripts step the structures to their minima, take differences between phases, and work out the members' spread and shares."}, "notes": ["Energies in BEEF-vdW, by VASP. Each spread is one standard deviation over its ensemble of functionals, with the structures and densities held.", "It wasn't set against any competing phase."], "values": {"formation_energy_in_BEEF-vdW_in_eV_per_atom": -0.126, "spread_of_the_formation_energy_over_BEEF-vdW's_ensemble_in_eV_per_atom": 0.062}, "structure": {"cell": {"a": 5.484, "b": 4.38, "c": 7.398}, "sites": [["Mg", "4c", 0.0431, 0.25, 0.1387], ["B", "4c", 0.0521, 0.25, 0.6478], ["B", "4c", 0.2214, 0.25, 0.8477], ["B", "8d", 0.1328, 0.0581, 0.4372]], "relaxed_in": "r²SCAN", "starting_structure": "a measured one from the Crystallography Open Database"}, "notes_on_the_results": {"notes": ["The crystal was relaxed again in BEEF-vdW, and its volume grew by 0.9%.", "Formation energy: −0.126 eV per atom, with a spread of 0.062, from hcp Mg (space group P6_3/mmc) and α-rhombohedral B (space group R-3m)."], "on_the_method": {"uncertainty_of_the_calculation": {"formation energy": "0.06 eV per atom"}}}, "run_times": {"this_calculation": ["VASP, BEEF-vdW single point, 2 runs (20 atoms): 16 s (36 k-points, light settings) and 42 s (120 k-points) on 32 vCPUs (AMD EPYC).", "The learned potential PET-OMat, finite-difference Hessian to precondition DFT's relaxation (20 atoms): 10 s on 4 vCPUs (AMD EPYC).", "VASP, BEEF-vdW relaxation (20 atoms, 72 k-points, 5 steps): 1.9 min on 32 vCPUs (AMD EPYC).", "VASP, BEEF-vdW single point with its error ensemble (20 atoms, 120 k-points): 41 s on 32 vCPUs (AMD EPYC).", "VASP, BEEF-vdW single point with its error ensemble, 2 runs: 26 s (2 atoms, 3,179 k-points) and 36 s (12 atoms, 6×6×6 k-mesh) on 16 vCPUs (AMD EPYC).", "Together these used 2.2 vCPU-hours."]}}